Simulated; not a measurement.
{"material": "amorphous Er₀.₆La₀.₄O₁.₅ on 4H-SiC", "family": "amorphous insulators on GaN and silicon carbide", "design": {"channel": "4H-SiC", "host": "Er", "guest": "La", "share": 0.4, "nitrogen": 0}, "what": "one periodic stack of amorphous Er₀.₆La₀.₄O₁.₅ and 4H-SiC(0001), with two interfaces", "formula": "Er22La14C120H24O66Si120", "method": "Quenched from the melt with the learned potential PET-MAD, and partly relaxed in r²SCAN (our DFT code) with the channel's inner planes held. The barriers use this stack's line-up, HSE06 edges for the channel, and dielectric-dependent PBE0 edges for the vibrating glass. The channel is two mirrored halves, whose backs are capped with hydrogen and face each other across a gap.", "check_against_measurements": {"summary": "Barriers for holes were compared with 18 photoemission values from three groups, mostly of simple oxides on GaN. A change of insulator within one group's values was 0.63 eV off, against 1.03 eV for predicting no change, but among the metal oxides alone it was hardly better than predicting no change. Barriers for electrons failed the same check (1.6 eV off, no better than no change), and oxynitrides, the interface's own dipole and the other properties are unchecked.", "properties": {"barrier for holes": {"bar": "missed, with an error in a change of 0.63 eV, where 0.5 was allowed and predicting no change gives 1.03", "least_change_taken_as_resolved": "0.65 eV"}}, "failed": {"barrier for electrons": "an error in a change of 1.63 eV, against a bar of 0.50 and 1.60 for predicting no change"}}, "known_limit": "Against 12 measured cases on GaN and SiC, ten of this method's conduction edges were within about 0.8 eV, as often high as low. MgO's was about 3 eV too low, and that of an oxide of Al and Ti 1.5 eV too high. So a change in the barrier for electrons between insulators was no better than predicting none. Where our DFT code holds a lanthanide's 4f shell in the core, it uses pslibrary's PAW files with an added f projector. That projector was set by agreement with VASP, so a repeat in VASP isn't wholly independent.", "caveats": ["The learned potential treated Er as Y. DFT has Er with its 4f shell in the core, so the edges leave out any 4f levels.", "By our own rule, a cell is partly crystallised if its cations' strongest Bragg peak is over half a perfect crystal's. Glassy ones have 0.15 to 0.4 of it, and some lie between.", "The hybrid's gaps of these glasses can miss those of real films by about 2 eV either way. Silica's is 9.9 eV against a measured 8.9 (Afanas'ev and Stesmans, 2000), and MgO's barriers on GaN are 2.3 eV for holes and 0.1 for electrons, against a measured 1.2 and 2.8 (Supardan and colleagues, 2019)."], "quench_ps": 13.8, "partly_crystallised": false, "strongest_bragg_peak_of_the_cations": 0.39, "barriers_ev": {"electrons": 0.486, "holes": 1.825}, "r2scan_gap_at_one_k_point_ev": 1.79, "largest_force_left_ev_angstrom": 0.177, "structure_from_learned_potential": {"lattice_angstrom": [[9.228, 5.328, 0.0], [-9.228, 5.328, 0.0], [0.0, 0.0, 47.093]], "sites_fractional": [["Si", 0.9949, 0.4979, 0.5822], ["Si", 0.1622, 0.8274, 0.5821], ["Si", 0.0019, 0.9986, 0.5815], ["Si", 0.1685, 0.3342, 0.584], ["Si", 0.3265, 0.6627, 0.5821], ["Si", 0.3327, 0.165, 0.584], ["Si", 0.5015, 0.5043, 0.582], ["Si", 0.6709, 0.8346, 0.5824], ["Si", 0.5002, 0.9973, 0.5851], ["Si", 0.6668, 0.3339, 0.5836], ["Si", 0.8333, 0.6667, 0.579], ["Si", 0.8328, 0.1635, 0.5822], ["C", 0.1624, 0.6628, 0.5679], ["C", 0.3333, 0.9978, 0.5701], ["C", 0.1684, 0.1674, 0.5692], ["C", 0.3327, 0.4996, 0.5686], ["C", 0.4994, 0.8313, 0.5699], ["C", 0.4995, 0.3334, 0.5698], ["C", 0.6672, 0.6681, 0.5679], ["C", 0.8348, 0.9991, 0.5681], ["C", 0.6649, 0.1654, 0.5697], ["C", 0.8302, 0.4976, 0.568], ["C", 0.0002, 0.8326, 0.5674], ["C", 0.0001, 0.3323, 0.5693], ["Si", 0.1659, 0.6659, 0.5285], ["Si", 0.3338, 0.9999, 0.5295], ["Si", 0.1673, 0.1673, 0.5291], ["Si", 0.3329, 0.4996, 0.5288], ["Si", 0.4998, 0.8333, 0.5293], ["Si", 0.4996, 0.3329, 0.5293], ["Si", 0.6668, 0.6671, 0.5281], ["Si", 0.8335, 0.9999, 0.5285], ["Si", 0.6658, 0.1663, 0.5293], ["Si", 0.8327, 0.4995, 0.5282], ["Si", 1.0, 0.8331, 0.528], ["Si", 0.0003, 0.3332, 0.5291], ["C", 0.1667, 0.5, 0.5152], ["C", 0.3333, 0.8333, 0.5152], ["C", 0.1667, 1.0, 0.5152], ["C", 0.3333, 0.3333, 0.5152], ["C", 0.5, 0.6667, 0.5152], ["C", 0.5, 0.1667, 0.5152], ["C", 0.6667, 0.5, 0.5152], ["C", 0.8333, 0.8333, 0.5152], ["C", 0.6667, 1.0, 0.5152], ["C", 0.8333, 0.3333, 0.5152], ["C", 0.0, 0.6667, 0.5152], ["C", 0.0, 0.1667, 0.5152], ["Si", 0.1667, 0.5, 0.475], ["Si", 0.3333, 0.8333, 0.475], ["Si", 0.1667, 1.0, 0.475], ["Si", 0.3333, 0.3333, 0.475], ["Si", 0.5, 0.6667, 0.475], ["Si", 0.5, 0.1667, 0.475], ["Si", 0.6667, 0.5, 0.475], ["Si", 0.8333, 0.8333, 0.475], ["Si", 0.6667, 1.0, 0.475], ["Si", 0.8333, 0.3333, 0.475], ["Si", 0.0, 0.6667, 0.475], ["Si", 0.0, 0.1667, 0.475], ["C", 0.1667, 0.6667, 0.4616], ["C", 0.3333, 0.0, 0.4616], ["C", 0.1667, 0.1667, 0.4616], ["C", 0.3333, 0.5, 0.4616], ["C", 0.5, 0.8333, 0.4616], ["C", 0.5, 0.3333, 0.4616], ["C", 0.6667, 0.6667, 0.4616], ["C", 0.8333, 0.0, 0.4616], ["C", 0.6667, 0.1667, 0.4616], ["C", 0.8333, 0.5, 0.4616], ["C", 0.0, 0.8333, 0.4616], ["C", 0.0, 0.3333, 0.4616], ["Si", 0.1667, 0.6667, 0.4215], ["Si", 0.3333, 0.0, 0.4215], ["Si", 0.1667, 0.1667, 0.4215], ["Si", 0.3333, 0.5, 0.4215], ["Si", 0.5, 0.8333, 0.4215], ["Si", 0.5, 0.3333, 0.4215], ["Si", 0.6667, 0.6667, 0.4215], ["Si", 0.8333, 0.0, 0.4215], ["Si", 0.6667, 0.1667, 0.4215], ["Si", 0.8333, 0.5, 0.4215], ["Si", 0.0, 0.8333, 0.4215], ["Si", 0.0, 0.3333, 0.4215], ["C", 1.0, 0.5, 0.4083], ["C", 0.1667, 0.8333, 0.4083], ["C", 0.0, 0.0, 0.4083], ["C", 0.1667, 0.3333, 0.4083], ["C", 0.3333, 0.6667, 0.4083], ["C", 0.3333, 0.1667, 0.4083], ["C", 0.5, 0.5, 0.4083], ["C", 0.6667, 0.8333, 0.4083], ["C", 0.5, 1.0, 0.4083], ["C", 0.6667, 0.3333, 0.4083], ["C", 0.8333, 0.6667, 0.4083], ["C", 0.8333, 0.1667, 0.4083], ["Si", 1.0, 0.5, 0.3681], ["Si", 0.1667, 0.8333, 0.3681], ["Si", 0.0, 0.0, 0.3681], ["Si", 0.1667, 0.3333, 0.3681], ["Si", 0.3333, 0.6667, 0.3681], ["Si", 0.3333, 0.1667, 0.3681], ["Si", 0.5, 0.5, 0.3681], ["Si", 0.6667, 0.8333, 0.3681], ["Si", 0.5, 1.0, 0.3681], ["Si", 0.6667, 0.3333, 0.3681], ["Si", 0.8333, 0.6667, 0.3681], ["Si", 0.8333, 0.1667, 0.3681], ["C", 0.1667, 0.6667, 0.3547], ["C", 0.3333, 0.0, 0.3547], ["C", 0.1667, 0.1667, 0.3547], ["C", 0.3333, 0.5, 0.3547], ["C", 0.5, 0.8333, 0.3547], ["C", 0.5, 0.3333, 0.3547], ["C", 0.6667, 0.6667, 0.3547], ["C", 0.8333, 0.0, 0.3547], ["C", 0.6667, 0.1667, 0.3547], ["C", 0.8333, 0.5, 0.3547], ["C", 0.0, 0.8333, 0.3547], ["C", 0.0, 0.3333, 0.3547], ["H", 0.1667, 0.6667, 0.3319], ["H", 0.3333, 0.0, 0.3319], ["H", 0.1667, 0.1667, 0.3319], ["H", 0.3333, 0.5, 0.3319], ["H", 0.5, 0.8333, 0.3319], ["H", 0.5, 0.3333, 0.3319], ["H", 0.6667, 0.6667, 0.3319], ["H", 0.8333, 0.0, 0.3319], ["H", 0.6667, 0.1667, 0.3319], ["H", 0.8333, 0.5, 0.3319], ["H", 0.0, 0.8333, 0.3319], ["H", 0.0, 0.3333, 0.3319], ["Si", 0.9965, 0.4999, 0.9993], ["Si", 0.1675, 0.8372, 0.9986], ["Si", 0.0024, 0.0059, 0.9978], ["Si", 0.1701, 0.3396, 0.9994], ["Si", 0.3312, 0.6669, 0.999], ["Si", 0.3346, 0.1721, 0.0005], ["Si", 0.5031, 0.5017, 0.9998], ["Si", 0.6665, 0.8376, 0.9984], ["Si", 0.4964, 0.0027, 0.9989], ["Si", 0.6662, 0.3353, 0.004], ["Si", 0.8345, 0.671, 0.999], ["Si", 0.835, 0.1708, 0.998], ["C", 0.1648, 0.6681, 0.0126], ["C", 0.3323, 0.0027, 0.0133], ["C", 0.1666, 0.1702, 0.0132], ["C", 0.3368, 0.5038, 0.0133], ["C", 0.4991, 0.8359, 0.0124], ["C", 0.5005, 0.3364, 0.0147], ["C", 0.6683, 0.6714, 0.0127], ["C", 0.8337, 0.0032, 0.012], ["C", 0.6672, 0.1671, 0.013], ["C", 0.8335, 0.5044, 0.0138], ["C", 0.0009, 0.8375, 0.0122], ["C", 0.9995, 0.3353, 0.0129], ["Si", 0.1664, 0.6669, 0.0528], ["Si", 0.3327, 0.9999, 0.0532], ["Si", 0.1661, 0.1669, 0.0531], ["Si", 0.334, 0.5008, 0.0531], ["Si", 0.4998, 0.8336, 0.0528], ["Si", 0.5001, 0.3339, 0.0542], ["Si", 0.6671, 0.668, 0.053], ["Si", 0.8336, 0.0006, 0.0526], ["Si", 0.6669, 0.1665, 0.0534], ["Si", 0.8334, 0.5008, 0.0538], ["Si", 0.0002, 0.8344, 0.0527], ["Si", 0.9999, 0.3334, 0.0529], ["C", 0.1667, 0.5, 0.0667], ["C", 0.3333, 0.8333, 0.0667], ["C", 0.1667, 1.0, 0.0667], ["C", 0.3333, 0.3333, 0.0667], ["C", 0.5, 0.6667, 0.0667], ["C", 0.5, 0.1667, 0.0667], ["C", 0.6667, 0.5, 0.0667], ["C", 0.8333, 0.8333, 0.0667], ["C", 0.6667, 1.0, 0.0667], ["C", 0.8333, 0.3333, 0.0667], ["C", 0.0, 0.6667, 0.0667], ["C", 0.0, 0.1667, 0.0667], ["Si", 0.1667, 0.5, 0.1069], ["Si", 0.3333, 0.8333, 0.1069], ["Si", 0.1667, 1.0, 0.1069], ["Si", 0.3333, 0.3333, 0.1069], ["Si", 0.5, 0.6667, 0.1069], ["Si", 0.5, 0.1667, 0.1069], ["Si", 0.6667, 0.5, 0.1069], ["Si", 0.8333, 0.8333, 0.1069], ["Si", 0.6667, 1.0, 0.1069], ["Si", 0.8333, 0.3333, 0.1069], ["Si", 0.0, 0.6667, 0.1069], ["Si", 0.0, 0.1667, 0.1069], ["C", 0.1667, 0.6667, 0.1203], ["C", 0.3333, 0.0, 0.1203], ["C", 0.1667, 0.1667, 0.1203], ["C", 0.3333, 0.5, 0.1203], ["C", 0.5, 0.8333, 0.1203], ["C", 0.5, 0.3333, 0.1203], ["C", 0.6667, 0.6667, 0.1203], ["C", 0.8333, 0.0, 0.1203], ["C", 0.6667, 0.1667, 0.1203], ["C", 0.8333, 0.5, 0.1203], ["C", 0.0, 0.8333, 0.1203], ["C", 0.0, 0.3333, 0.1203], ["Si", 0.1667, 0.6667, 0.1604], ["Si", 0.3333, 0.0, 0.1604], ["Si", 0.1667, 0.1667, 0.1604], ["Si", 0.3333, 0.5, 0.1604], ["Si", 0.5, 0.8333, 0.1604], ["Si", 0.5, 0.3333, 0.1604], ["Si", 0.6667, 0.6667, 0.1604], ["Si", 0.8333, 0.0, 0.1604], ["Si", 0.6667, 0.1667, 0.1604], ["Si", 0.8333, 0.5, 0.1604], ["Si", 0.0, 0.8333, 0.1604], ["Si", 0.0, 0.3333, 0.1604], ["C", 1.0, 0.5, 0.1736], ["C", 0.1667, 0.8333, 0.1736], ["C", 0.0, 0.0, 0.1736], ["C", 0.1667, 0.3333, 0.1736], ["C", 0.3333, 0.6667, 0.1736], ["C", 0.3333, 0.1667, 0.1736], ["C", 0.5, 0.5, 0.1736], ["C", 0.6667, 0.8333, 0.1736], ["C", 0.5, 1.0, 0.1736], ["C", 0.6667, 0.3333, 0.1736], ["C", 0.8333, 0.6667, 0.1736], ["C", 0.8333, 0.1667, 0.1736], ["Si", 1.0, 0.5, 0.2139], ["Si", 0.1667, 0.8333, 0.2139], ["Si", 0.0, 0.0, 0.2139], ["Si", 0.1667, 0.3333, 0.2139], ["Si", 0.3333, 0.6667, 0.2139], ["Si", 0.3333, 0.1667, 0.2139], ["Si", 0.5, 0.5, 0.2139], ["Si", 0.6667, 0.8333, 0.2139], ["Si", 0.5, 1.0, 0.2139], ["Si", 0.6667, 0.3333, 0.2139], ["Si", 0.8333, 0.6667, 0.2139], ["Si", 0.8333, 0.1667, 0.2139], ["C", 0.1667, 0.6667, 0.2273], ["C", 0.3333, 0.0, 0.2273], ["C", 0.1667, 0.1667, 0.2273], ["C", 0.3333, 0.5, 0.2273], ["C", 0.5, 0.8333, 0.2273], ["C", 0.5, 0.3333, 0.2273], ["C", 0.6667, 0.6667, 0.2273], ["C", 0.8333, 0.0, 0.2273], ["C", 0.6667, 0.1667, 0.2273], ["C", 0.8333, 0.5, 0.2273], ["C", 0.0, 0.8333, 0.2273], ["C", 0.0, 0.3333, 0.2273], ["H", 0.1667, 0.6667, 0.25], ["H", 0.3333, 0.0, 0.25], ["H", 0.1667, 0.1667, 0.25], ["H", 0.3333, 0.5, 0.25], ["H", 0.5, 0.8333, 0.25], ["H", 0.5, 0.3333, 0.25], ["H", 0.6667, 0.6667, 0.25], ["H", 0.8333, 0.0, 0.25], ["H", 0.6667, 0.1667, 0.25], ["H", 0.8333, 0.5, 0.25], ["H", 0.0, 0.8333, 0.25], ["H", 0.0, 0.3333, 0.25], ["La", 0.3975, 0.3681, 0.6502], ["O", 0.637, 0.4533, 0.6694], ["Er", 0.8419, 0.0076, 0.8624], ["O", 0.896, 0.5275, 0.9092], ["O", 0.4683, 0.818, 0.9125], ["O", 0.8175, 0.8024, 0.7791], ["Er", 0.8257, 0.2522, 0.8133], ["O", 0.3256, 0.6607, 0.9645], ["O", 0.678, 0.3426, 0.6182], ["O", 0.5919, 0.2222, 0.813], ["Er", 0.8403, 0.5906, 0.6456], ["La", 0.2304, 0.2975, 0.8694], ["O", 0.7529, 0.4674, 0.8483], ["O", 0.8307, 0.1702, 0.9631], ["Er", 0.5802, 0.2405, 0.8643], ["Er", 0.9688, 0.4511, 0.7508], ["O", 0.4974, 0.2041, 0.7443], ["O", 0.0935, 0.3798, 0.8983], ["O", 0.5126, 0.5249, 0.6161], ["La", 0.1308, 0.6511, 0.9324], ["O", 0.6184, 0.8116, 0.8551], ["Er", 0.2742, 0.0959, 0.729], ["O", 0.8345, 0.6649, 0.9644], ["Er", 0.8293, 0.7863, 0.7132], ["O", 0.6109, 0.5969, 0.7224], ["O", 0.94, 0.2601, 0.6661], ["Er", 0.0374, 0.2223, 0.7033], ["O", 0.0049, 0.0136, 0.9631], ["O", 0.4155, 0.7866, 0.7175], ["O", 0.9759, 0.4955, 0.9652], ["La", 0.6724, 0.4617, 0.799], ["O", 0.1486, 0.6697, 0.7637], ["O", 0.1291, 0.8531, 0.9058], ["O", 0.6608, 0.8383, 0.963], ["O", 0.3108, 0.9767, 0.6941], ["O", 0.8612, 0.0111, 0.7247], ["O", 0.8698, 0.7954, 0.6673], ["La", 0.379, 0.5535, 0.7188], ["O", 0.5801, 0.5834, 0.8204], ["O", 0.9769, 0.496, 0.6164], ["Er", 0.0091, 0.7704, 0.7725], ["O", 0.1604, 0.6694, 0.8608], ["O", 0.1425, 0.8133, 0.6158], ["O", 0.0907, 0.1051, 0.6721], ["O", 0.365, 0.0247, 0.853], ["O", 0.3319, 0.1659, 0.6188], ["Er", 0.1, 0.8869, 0.8597], ["O", 0.8367, 0.0232, 0.9097], ["O", 0.2707, 0.2898, 0.7158], ["O", 0.1794, 0.0297, 0.7739], ["O", 0.5073, 0.9915, 0.62], ["La", 0.3624, 0.0165, 0.8019], ["O", 0.8977, 0.2371, 0.7686], ["Er", 0.6644, 0.6053, 0.8661], ["La", 0.9533, 0.0526, 0.7755], ["O", 0.0744, 0.082, 0.8481], ["O", 0.1732, 0.3504, 0.9655], ["O", 0.18, 0.3467, 0.6184], ["Er", 0.6131, 0.7941, 0.8093], ["La", 0.6038, 0.0178, 0.7156], ["La", 0.1706, 0.7321, 0.7097], ["Er", 0.7002, 0.1901, 0.6486], ["O", 0.6771, 0.2272, 0.6941], ["Er", 0.65, 0.0288, 0.9324], ["La", 0.1727, 0.9624, 0.6516], ["La", 0.3183, 0.0602, 0.9294], ["O", 0.0514, 0.8581, 0.7285], ["O", 0.6812, 0.836, 0.6171], ["O", 0.4962, 0.0124, 0.9647], ["O", 0.0395, 0.6269, 0.6687], ["Er", 0.1493, 0.6258, 0.8134], ["O", 0.8762, 0.8141, 0.8722], ["O", 0.1136, 0.4564, 0.717], ["O", 0.0452, 0.402, 0.83], ["O", 0.4017, 0.8005, 0.8129], ["O", 0.1778, 0.1566, 0.9079], ["O", 0.8499, 0.5495, 0.7336], ["O", 0.1223, 0.8202, 0.8148], ["Er", 0.1152, 0.4781, 0.6479], ["O", 0.1712, 0.8419, 0.9639], ["O", 0.7803, 0.203, 0.8602], ["O", 0.8292, 0.1489, 0.6163], ["Er", 0.0352, 0.2115, 0.9337], ["O", 0.3525, 0.56, 0.6689], ["La", 0.4081, 0.8302, 0.8667], ["Er", 0.4986, 0.6556, 0.9384], ["Er", 0.9593, 0.4399, 0.8724], ["O", 0.5169, 0.499, 0.9655], ["O", 0.6553, 0.9696, 0.6695], ["Er", 0.8778, 0.0136, 0.6478], ["O", 0.35, 0.1913, 0.9668], ["O", 0.9022, 0.5058, 0.7936], ["O", 0.7931, 0.0242, 0.8129], ["O", 0.5802, 0.1826, 0.9112], ["O", 0.3091, 0.6577, 0.6165], ["O", 0.6602, 0.6244, 0.9135], ["Er", 0.6408, 0.3964, 0.714], ["Er", 0.4956, 0.7817, 0.6435], ["O", 0.0065, 0.9901, 0.6156], ["La", 0.9019, 0.8362, 0.9251], ["La", 0.7014, 0.4424, 0.9379], ["O", 0.4751, 0.3714, 0.8736]]}, "structure_after_r2scan": {"lattice_angstrom": [[9.228, 5.328, 0.0], [-9.228, 5.328, 0.0], [0.0, 0.0, 47.093]], "sites_fractional": [["Si", 0.9998, 0.4955, 0.5828], ["Si", 0.1575, 0.8229, 0.5834], ["Si", 0.0027, 0.0008, 0.5819], ["Si", 0.1672, 0.3308, 0.5827], ["Si", 0.3293, 0.6627, 0.5828], ["Si", 0.3327, 0.1648, 0.5838], ["Si", 0.5, 0.5032, 0.5815], ["Si", 0.6736, 0.8368, 0.5823], ["Si", 0.4982, 0.9948, 0.5845], ["Si", 0.6624, 0.3312, 0.583], ["Si", 0.8327, 0.6669, 0.5734], ["Si", 0.8349, 0.1649, 0.5814], ["C", 0.164, 0.6629, 0.5689], ["C", 0.3296, 0.9944, 0.571], ["C", 0.1687, 0.1656, 0.5688], ["C", 0.3325, 0.4992, 0.5686], ["C", 0.5007, 0.8305, 0.5699], ["C", 0.4985, 0.3333, 0.5693], ["C", 0.6668, 0.6679, 0.5676], ["C", 0.8361, 0.0001, 0.568], ["C", 0.6646, 0.1649, 0.5696], ["C", 0.8323, 0.4978, 0.5694], ["C", 0.9998, 0.8331, 0.5676], ["C", 0.0002, 0.3319, 0.5685], ["Si", 0.1668, 0.6659, 0.5289], ["Si", 0.3327, 0.9986, 0.5298], ["Si", 0.1672, 0.167, 0.5289], ["Si", 0.3325, 0.4994, 0.5288], ["Si", 0.5001, 0.8332, 0.5293], ["Si", 0.4987, 0.3324, 0.529], ["Si", 0.6661, 0.6672, 0.5273], ["Si", 0.8339, 0.0004, 0.5284], ["Si", 0.6655, 0.1658, 0.5292], ["Si", 0.8332, 0.499, 0.5279], ["Si", 0.0007, 0.8343, 0.5274], ["Si", 0.0007, 0.3333, 0.5288], ["C", 0.1667, 0.5, 0.5152], ["C", 0.3333, 0.8333, 0.5152], ["C", 0.1667, 1.0, 0.5152], ["C", 0.3333, 0.3333, 0.5152], ["C", 0.5, 0.6667, 0.5152], ["C", 0.5, 0.1667, 0.5152], ["C", 0.6667, 0.5, 0.5152], ["C", 0.8333, 0.8333, 0.5152], ["C", 0.6667, 1.0, 0.5152], ["C", 0.8333, 0.3333, 0.5152], ["C", 0.0, 0.6667, 0.5152], ["C", 0.0, 0.1667, 0.5152], ["Si", 0.1667, 0.5, 0.475], ["Si", 0.3333, 0.8333, 0.475], ["Si", 0.1667, 1.0, 0.475], ["Si", 0.3333, 0.3333, 0.475], ["Si", 0.5, 0.6667, 0.475], ["Si", 0.5, 0.1667, 0.475], ["Si", 0.6667, 0.5, 0.475], ["Si", 0.8333, 0.8333, 0.475], ["Si", 0.6667, 1.0, 0.475], ["Si", 0.8333, 0.3333, 0.475], ["Si", 0.0, 0.6667, 0.475], ["Si", 0.0, 0.1667, 0.475], ["C", 0.1667, 0.6667, 0.4616], ["C", 0.3333, 0.0, 0.4616], ["C", 0.1667, 0.1667, 0.4616], ["C", 0.3333, 0.5, 0.4616], ["C", 0.5, 0.8333, 0.4616], ["C", 0.5, 0.3333, 0.4616], ["C", 0.6667, 0.6667, 0.4616], ["C", 0.8333, 0.0, 0.4616], ["C", 0.6667, 0.1667, 0.4616], ["C", 0.8333, 0.5, 0.4616], ["C", 0.0, 0.8333, 0.4616], ["C", 0.0, 0.3333, 0.4616], ["Si", 0.1667, 0.6667, 0.4215], ["Si", 0.3333, 0.0, 0.4215], ["Si", 0.1667, 0.1667, 0.4215], ["Si", 0.3333, 0.5, 0.4215], ["Si", 0.5, 0.8333, 0.4215], ["Si", 0.5, 0.3333, 0.4215], ["Si", 0.6667, 0.6667, 0.4215], ["Si", 0.8333, 0.0, 0.4215], ["Si", 0.6667, 0.1667, 0.4215], ["Si", 0.8333, 0.5, 0.4215], ["Si", 0.0, 0.8333, 0.4215], ["Si", 0.0, 0.3333, 0.4215], ["C", 1.0, 0.5, 0.4083], ["C", 0.1667, 0.8333, 0.4083], ["C", 0.0, 0.0, 0.4083], ["C", 0.1667, 0.3333, 0.4083], ["C", 0.3333, 0.6667, 0.4083], ["C", 0.3333, 0.1667, 0.4083], ["C", 0.5, 0.5, 0.4083], ["C", 0.6667, 0.8333, 0.4083], ["C", 0.5, 1.0, 0.4083], ["C", 0.6667, 0.3333, 0.4083], ["C", 0.8333, 0.6667, 0.4083], ["C", 0.8333, 0.1667, 0.4083], ["Si", 1.0, 0.5, 0.3681], ["Si", 0.1667, 0.8333, 0.3681], ["Si", 0.0, 0.0, 0.3681], ["Si", 0.1667, 0.3333, 0.3681], ["Si", 0.3333, 0.6667, 0.3681], ["Si", 0.3333, 0.1667, 0.3681], ["Si", 0.5, 0.5, 0.3681], ["Si", 0.6667, 0.8333, 0.3681], ["Si", 0.5, 1.0, 0.3681], ["Si", 0.6667, 0.3333, 0.3681], ["Si", 0.8333, 0.6667, 0.3681], ["Si", 0.8333, 0.1667, 0.3681], ["C", 0.1667, 0.6667, 0.3547], ["C", 0.3333, 0.0, 0.3547], ["C", 0.1667, 0.1667, 0.3547], ["C", 0.3333, 0.5, 0.3547], ["C", 0.5, 0.8333, 0.3547], ["C", 0.5, 0.3333, 0.3547], ["C", 0.6667, 0.6667, 0.3547], ["C", 0.8333, 0.0, 0.3547], ["C", 0.6667, 0.1667, 0.3547], ["C", 0.8333, 0.5, 0.3547], ["C", 0.0, 0.8333, 0.3547], ["C", 0.0, 0.3333, 0.3547], ["H", 0.1667, 0.6667, 0.3319], ["H", 0.3333, 0.0, 0.3319], ["H", 0.1667, 0.1667, 0.3319], ["H", 0.3333, 0.5, 0.3319], ["H", 0.5, 0.8333, 0.3319], ["H", 0.5, 0.3333, 0.3319], ["H", 0.6667, 0.6667, 0.3319], ["H", 0.8333, 0.0, 0.3319], ["H", 0.6667, 0.1667, 0.3319], ["H", 0.8333, 0.5, 0.3319], ["H", 0.0, 0.8333, 0.3319], ["H", 0.0, 0.3333, 0.3319], ["Si", 0.9973, 0.4968, 0.9992], ["Si", 0.1671, 0.833, 0.9982], ["Si", 0.0023, 0.0019, 0.9986], ["Si", 0.1697, 0.3361, 0.9992], ["Si", 0.3335, 0.6637, 0.9991], ["Si", 0.3335, 0.1675, 0.0001], ["Si", 0.5033, 0.5001, 0.0001], ["Si", 0.6674, 0.8356, 0.9992], ["Si", 0.4963, 0.9986, 0.9991], ["Si", 0.6657, 0.3316, 0.0093], ["Si", 0.834, 0.6699, 0.9994], ["Si", 0.8375, 0.1681, 0.9982], ["C", 0.1659, 0.6652, 0.0121], ["C", 0.3322, 0.9994, 0.013], ["C", 0.1673, 0.1677, 0.013], ["C", 0.3365, 0.5001, 0.0133], ["C", 0.4996, 0.8337, 0.0126], ["C", 0.4998, 0.3331, 0.0145], ["C", 0.6683, 0.6693, 0.0131], ["C", 0.8345, 0.0012, 0.0124], ["C", 0.6679, 0.1648, 0.0127], ["C", 0.8328, 0.5014, 0.0136], ["C", 0.0014, 0.8342, 0.0124], ["C", 0.0001, 0.3334, 0.0129], ["Si", 0.1669, 0.6663, 0.0526], ["Si", 0.3321, 0.9987, 0.053], ["Si", 0.1661, 0.1662, 0.0529], ["Si", 0.3339, 0.5004, 0.0531], ["Si", 0.4993, 0.8328, 0.0528], ["Si", 0.499, 0.3334, 0.0547], ["Si", 0.6669, 0.6681, 0.0531], ["Si", 0.8341, 0.0003, 0.0527], ["Si", 0.667, 0.1653, 0.0541], ["Si", 0.8338, 0.501, 0.0544], ["Si", 0.0004, 0.8341, 0.0527], ["Si", 0.0005, 0.333, 0.0529], ["C", 0.1667, 0.5, 0.0667], ["C", 0.3333, 0.8333, 0.0667], ["C", 0.1667, 1.0, 0.0667], ["C", 0.3333, 0.3333, 0.0667], ["C", 0.5, 0.6667, 0.0667], ["C", 0.5, 0.1667, 0.0667], ["C", 0.6667, 0.5, 0.0667], ["C", 0.8333, 0.8333, 0.0667], ["C", 0.6667, 1.0, 0.0667], ["C", 0.8333, 0.3333, 0.0667], ["C", 0.0, 0.6667, 0.0667], ["C", 0.0, 0.1667, 0.0667], ["Si", 0.1667, 0.5, 0.1069], ["Si", 0.3333, 0.8333, 0.1069], ["Si", 0.1667, 1.0, 0.1069], ["Si", 0.3333, 0.3333, 0.1069], ["Si", 0.5, 0.6667, 0.1069], ["Si", 0.5, 0.1667, 0.1069], ["Si", 0.6667, 0.5, 0.1069], ["Si", 0.8333, 0.8333, 0.1069], ["Si", 0.6667, 1.0, 0.1069], ["Si", 0.8333, 0.3333, 0.1069], ["Si", 0.0, 0.6667, 0.1069], ["Si", 0.0, 0.1667, 0.1069], ["C", 0.1667, 0.6667, 0.1203], ["C", 0.3333, 0.0, 0.1203], ["C", 0.1667, 0.1667, 0.1203], ["C", 0.3333, 0.5, 0.1203], ["C", 0.5, 0.8333, 0.1203], ["C", 0.5, 0.3333, 0.1203], ["C", 0.6667, 0.6667, 0.1203], ["C", 0.8333, 0.0, 0.1203], ["C", 0.6667, 0.1667, 0.1203], ["C", 0.8333, 0.5, 0.1203], ["C", 0.0, 0.8333, 0.1203], ["C", 0.0, 0.3333, 0.1203], ["Si", 0.1667, 0.6667, 0.1604], ["Si", 0.3333, 0.0, 0.1604], ["Si", 0.1667, 0.1667, 0.1604], ["Si", 0.3333, 0.5, 0.1604], ["Si", 0.5, 0.8333, 0.1604], ["Si", 0.5, 0.3333, 0.1604], ["Si", 0.6667, 0.6667, 0.1604], ["Si", 0.8333, 0.0, 0.1604], ["Si", 0.6667, 0.1667, 0.1604], ["Si", 0.8333, 0.5, 0.1604], ["Si", 0.0, 0.8333, 0.1604], ["Si", 0.0, 0.3333, 0.1604], ["C", 1.0, 0.5, 0.1736], ["C", 0.1667, 0.8333, 0.1736], ["C", 0.0, 0.0, 0.1736], ["C", 0.1667, 0.3333, 0.1736], ["C", 0.3333, 0.6667, 0.1736], ["C", 0.3333, 0.1667, 0.1736], ["C", 0.5, 0.5, 0.1736], ["C", 0.6667, 0.8333, 0.1736], ["C", 0.5, 1.0, 0.1736], ["C", 0.6667, 0.3333, 0.1736], ["C", 0.8333, 0.6667, 0.1736], ["C", 0.8333, 0.1667, 0.1736], ["Si", 1.0, 0.5, 0.2139], ["Si", 0.1667, 0.8333, 0.2139], ["Si", 0.0, 0.0, 0.2139], ["Si", 0.1667, 0.3333, 0.2139], ["Si", 0.3333, 0.6667, 0.2139], ["Si", 0.3333, 0.1667, 0.2139], ["Si", 0.5, 0.5, 0.2139], ["Si", 0.6667, 0.8333, 0.2139], ["Si", 0.5, 1.0, 0.2139], ["Si", 0.6667, 0.3333, 0.2139], ["Si", 0.8333, 0.6667, 0.2139], ["Si", 0.8333, 0.1667, 0.2139], ["C", 0.1667, 0.6667, 0.2273], ["C", 0.3333, 0.0, 0.2273], ["C", 0.1667, 0.1667, 0.2273], ["C", 0.3333, 0.5, 0.2273], ["C", 0.5, 0.8333, 0.2273], ["C", 0.5, 0.3333, 0.2273], ["C", 0.6667, 0.6667, 0.2273], ["C", 0.8333, 0.0, 0.2273], ["C", 0.6667, 0.1667, 0.2273], ["C", 0.8333, 0.5, 0.2273], ["C", 0.0, 0.8333, 0.2273], ["C", 0.0, 0.3333, 0.2273], ["H", 0.1667, 0.6667, 0.25], ["H", 0.3333, 0.0, 0.25], ["H", 0.1667, 0.1667, 0.25], ["H", 0.3333, 0.5, 0.25], ["H", 0.5, 0.8333, 0.25], ["H", 0.5, 0.3333, 0.25], ["H", 0.6667, 0.6667, 0.25], ["H", 0.8333, 0.0, 0.25], ["H", 0.6667, 0.1667, 0.25], ["H", 0.8333, 0.5, 0.25], ["H", 0.0, 0.8333, 0.25], ["H", 0.0, 0.3333, 0.25], ["La", 0.4823, 0.3763, 0.6493], ["O", 0.7118, 0.4957, 0.6703], ["Er", 0.8473, 0.989, 0.8647], ["O", 0.9045, 0.5174, 0.9092], ["O", 0.4757, 0.8118, 0.9145], ["O", 0.8287, 0.7802, 0.7875], ["Er", 0.8308, 0.2268, 0.8168], ["O", 0.3352, 0.6552, 0.9644], ["O", 0.6634, 0.3365, 0.6178], ["O", 0.6069, 0.2043, 0.8145], ["Er", 0.9145, 0.612, 0.6473], ["La", 0.2377, 0.2837, 0.8723], ["O", 0.76, 0.4498, 0.851], ["O", 0.8334, 0.1645, 0.9632], ["Er", 0.5896, 0.2275, 0.8659], ["Er", 0.9978, 0.434, 0.7573], ["O", 0.5001, 0.1687, 0.7407], ["O", 0.0937, 0.3561, 0.9002], ["O", 0.5194, 0.5328, 0.6156], ["La", 0.1433, 0.6384, 0.9323], ["O", 0.6301, 0.7904, 0.8581], ["Er", 0.2732, 0.0796, 0.7322], ["O", 0.8343, 0.6613, 0.9649], ["Er", 0.8617, 0.792, 0.7126], ["O", 0.6476, 0.5903, 0.7234], ["O", 0.9563, 0.2587, 0.6691], ["Er", 0.0623, 0.2198, 0.706], ["O", 0.0042, 0.0058, 0.9639], ["O", 0.4173, 0.7682, 0.7162], ["O", 0.9724, 0.4915, 0.9652], ["La", 0.6881, 0.4511, 0.802], ["O", 0.1657, 0.6609, 0.7691], ["O", 0.1527, 0.8418, 0.9045], ["O", 0.6631, 0.8362, 0.9639], ["O", 0.2995, 0.9521, 0.6988], ["O", 0.9335, 0.0137, 0.7295], ["O", 0.9411, 0.8025, 0.6702], ["La", 0.4043, 0.5439, 0.7175], ["O", 0.5828, 0.5605, 0.8236], ["O", 0.9886, 0.4878, 0.6173], ["Er", 0.0226, 0.7532, 0.7791], ["O", 0.1841, 0.6341, 0.8648], ["O", 0.1141, 0.7958, 0.617], ["O", 0.0987, 0.1061, 0.6728], ["O", 0.3782, 0.0194, 0.8543], ["O", 0.3408, 0.1693, 0.6186], ["Er", 0.1162, 0.8931, 0.861], ["O", 0.839, 0.006, 0.9112], ["O", 0.2882, 0.2784, 0.7192], ["O", 0.196, 0.0084, 0.7765], ["O", 0.507, 0.9899, 0.6194], ["La", 0.3814, 0.9936, 0.8035], ["O", 0.9252, 0.2255, 0.7751], ["Er", 0.6765, 0.5909, 0.8681], ["La", 0.9682, 0.035, 0.7806], ["O", 0.0788, 0.0727, 0.8487], ["O", 0.1683, 0.3423, 0.9653], ["O", 0.1672, 0.3316, 0.6168], ["Er", 0.6251, 0.7728, 0.8131], ["La", 0.5447, 0.0135, 0.7091], ["La", 0.1674, 0.6998, 0.7135], ["Er", 0.6804, 0.1709, 0.6437], ["O", 0.5788, 0.2066, 0.68], ["Er", 0.6575, 0.0198, 0.9334], ["La", 0.1861, 0.9748, 0.6523], ["La", 0.3326, 0.0482, 0.9302], ["O", 0.0387, 0.8067, 0.7342], ["O", 0.6916, 0.8388, 0.6167], ["O", 0.5025, 0.0098, 0.9647], ["O", 0.0811, 0.6105, 0.6698], ["Er", 0.1641, 0.6108, 0.8174], ["O", 0.8905, 0.8027, 0.8731], ["O", 0.1436, 0.4461, 0.7233], ["O", 0.0456, 0.3851, 0.832], ["O", 0.4152, 0.7811, 0.8156], ["O", 0.1677, 0.1248, 0.9089], ["O", 0.8553, 0.4632, 0.7322], ["O", 0.1392, 0.8038, 0.8204], ["Er", 0.1383, 0.4622, 0.6472], ["O", 0.1705, 0.8339, 0.9633], ["O", 0.7882, 0.1865, 0.8629], ["O", 0.837, 0.1574, 0.6158], ["Er", 0.0342, 0.1924, 0.935], ["O", 0.3836, 0.5472, 0.6681], ["La", 0.4183, 0.8187, 0.8687], ["Er", 0.5159, 0.6563, 0.9394], ["Er", 0.968, 0.4193, 0.874], ["O", 0.519, 0.4953, 0.9659], ["O", 0.6626, 0.9697, 0.6671], ["Er", 0.8991, 0.0472, 0.6472], ["O", 0.3533, 0.1859, 0.9663], ["O", 0.9227, 0.5113, 0.796], ["O", 0.7939, 0.0042, 0.8169], ["O", 0.5899, 0.1687, 0.9117], ["O", 0.3193, 0.6592, 0.6175], ["O", 0.6722, 0.6181, 0.9146], ["Er", 0.6596, 0.3934, 0.7127], ["Er", 0.5098, 0.7624, 0.6435], ["O", 0.0104, 0.9944, 0.616], ["La", 0.9232, 0.8306, 0.9258], ["La", 0.7153, 0.44, 0.9378], ["O", 0.4861, 0.3574, 0.8769]]}, "definitions": "The barrier for holes is the channel's valence edge less the insulator's, and that for electrons is the insulator's conduction edge less the channel's. By our own rule, the glass's valence edge passes over one filled level for every 20 anions, which in oxides usually puts it 0.2 to 0.7 eV under the highest, and with nitrogen can put it further. Its conduction edge passes over up to as many empty levels that are spread over fewer than ten atoms.", "run_times": ["r²SCAN and HSE06 on the channel's crystal in our DFT code (8 atoms): 8 s on 16 vCPUs (Intel Xeon).", "melt, quench and vibrations of the glass with PET-MAD, 6 runs (95 atoms): 1,516 to 1,742 s each on 4 vCPUs (AMD EPYC).", "r²SCAN relaxation of the glass in our DFT code, 6 runs (95 atoms): 236 to 958 s each on 16 vCPUs (Intel Xeon).", "levels of the glass in our DFT code, once with HSE06 and twice with dielectric-dependent PBE0, 6 runs (95 atoms): 348 to 632 s each on 16 vCPUs (Intel Xeon).", "melt and quench of the insulator on the channel with PET-MAD, 10 runs (270 atoms): 1,039 to 1,604 s each on 16 vCPUs (AMD EPYC).", "r²SCAN relaxation of the stack in our DFT code, 10 runs (366 atoms): 341 to 584 s each on 16 vCPUs (Intel Xeon)."]}